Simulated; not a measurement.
{"formula": "Yb7Co4InGe12", "space_group": "P4/m", "property": "optical response and colour of a metal", "method": {"name": "r²SCAN", "program": "dft", "known_error": "In our tests on 21 metals, its reflectance near 633 nm missed the measured one by 4 percentage points in the median, but by 19 to 28 in copper, TiN and AuAl₂, and in an earlier test by 38 in VN."}, "notes": ["The spectrum is that of independent particles, without local fields or spin–orbit coupling. The free electrons' damping isn't calculated, but taken as 0.1 eV. The transitions between bands are smeared by 0.1 eV, and their lifetimes, which would smooth peaks and dips, are left out.", "A reflectance is a flat surface's at normal incidence, and the colour is that of its mirror reflection in daylight. They and ε are means over polarisations. The film is free-standing and has that mean ε, and the sunlight is AM1.5G. The sphere is far smaller than the wavelength, and a value for a range is a mean over photon energy.", "Correlation, which makes the electrons of a narrow f band heavier, is left out, so the real plasma energies are probably lower. r²SCAN misplaces the f levels of Yb, so the transitions from or to them are unreliable.", "The lowest plasmon is taken as the first energy at which ε₁ rises through zero with an ε₂ under 2, or under 5 if that zero is sharp. The strongest peak of energy loss can lie far higher. Over 8 eV ε₁ often grazes zero, so the plasmon can be many eV wide, and another zero could have counted. Its energy hasn't been tested against measurement.", "The remaining notes are on the crystal's structure and ground state.", "r²SCAN binds trivalent Yb too weakly, by about 0.6 eV for each Yb atom beyond its usual error, and divalent YbCl₂ by 0.4, in our tests against measurement. It also puts Yb's filled 4f levels too high, which narrows the gap of a compound of divalent Yb or closes it."], "caution": "The crystal's structure or ground state is in some doubt; see the notes after the results.", "structure": {"cell": {"a": 10.275, "c": 4.199}, "sites": [["Yb", "1a", 0, 0, 0], ["Yb", "2f", 0, 0.5, 0.5], ["Yb", "4k", 0.3244, 0.3275, 0.5], ["Co", "4j", 0.1154, 0.7226, 0], ["In", "1c", 0.5, 0.5, 0], ["Ge", "4j", 0.1142, 0.2856, 0], ["Ge", "4j", 0.211, 0.5148, 0], ["Ge", "4k", 0.0664, 0.805, 0.5]], "relaxed_in": "r²SCAN", "starting_structure": "a measured one from the Crystallography Open Database"}, "values": {"unscreened_plasma_energy_of_free_electrons_eV": 2.23, "least_unscreened_plasma_energy_over_polarisations_eV": 1.47, "polarisation_of_plasmon_and_onset": "along c", "lowest_plasmon_eV": 15.95, "interband_onset_eV": null, "reflectance_percent": {"450 nm": 48, "550 nm": 46, "633 nm": 45, "650 nm": 45}, "permittivity_at_633_nm": {"ε1": 4.5, "ε2": 15}, "interband_ε2": {"0.5 eV": 66, "0.75 eV": 35, "1 eV": 27, "1.25 eV": 20, "1.5 eV": 19, "2 eV": 15, "3 eV": 16, "5 eV": 9.9}, "colour_CIELAB": {"L*": 73, "a*": 0, "b*": -2, "C*": 2}, "sunlight_absorbed_by_an_opaque_piece_percent": 48, "daylight_through_a_10_nm_film_percent": 27, "width_of_hyperbolic_range_eV": 0.0, "absorption_of_a_small_sphere_in_water_um2_per_um3": {"400 to 700 nm": 13, "700 to 1350 nm": 6.7}, "mean_interband_ε2_from_800_to_2500_nm": 30}, "ground_state": {"method": "r²SCAN", "program": "dft", "energy_above_hull_meV_per_atom": 0, "magnetic_order": "none"}, "notes_on_the_results": {"notes": ["The free electrons' plasma energy is 2.23 eV (1.5 across c and 3.2 along c). The plasmon is given for light polarised along c, where the crystal conducts best. That polarisation's ε₁ first rises through zero at 1.43 eV, but with an ε₂ of 12 that is too damped to count as a plasmon. The lowest zero that is sharp, or has little loss, is the plasmon at 15.95 eV.", "For light polarised along c, the ε₂ of the transitions between bands is already over 1 at 0.3 eV, the lowest energy that is looked at, so no onset is given. A clear window, in which it stays under 1 just above the plasmon, is looked for only where the plasmon lies under 5 eV.", "At 633 nm, by axis, ε is 3.4 + 17i across c and 6.9 + 11i along c. Depending on the polarisation, it reflects 48% across c and 38% along c, a contrast of 11 points by the unrounded values.", "The absorption of a small sphere of it in water has no strong, clear peak between 0.5 and 5 eV, but rises to 53 μm² per μm³ by 5 eV. The sphere's plasmon needs ε₁ near −3.5 and a small ε₂.", "From 3.42 eV to 4.87 eV, ε₁ is negative for one polarisation and positive for another, and that is the widest of several such stretches. But to count as hyperbolic it has to be larger in size than ε₂ in both, and no such range is 0.05 eV wide. Within that stretch it comes nearest at 4.40 eV, where ε is −2.2 + 12i across c and 2.0 + 11i along c.", "The remaining notes are on the crystal's structure and ground state.", "Spin–orbit coupling takes the ground state's density of states at the Fermi level from 0.80 to 1.61 per eV per atom. So large a change may come from a sharp peak, and is then unreliable."]}, "run_times": {"this_property": ["r²SCAN single point with independent-particle optics (24 atoms, 126 k-points, 63-point k-mesh for the optics, 396 bands, k·p interpolation between the k-points): 84 s on 16 vCPUs (AMD EPYC)."]}}